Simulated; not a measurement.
{"material": "amorphous La₄₉Zr₃₀Al₂₁ oxide", "family": "amorphous high-κ oxides", "design": {"base": "La", "second": "Al", "second_percent": 21, "third": "Zr", "third_percent": 30, "fourth": null, "fourth_percent": 0, "nitrogen": 0}, "nominal_atomic_percent": {"Al": 7.92, "La": 18.49, "O": 62.26, "Zr": 11.32}, "method": "One cell of this glass, which learned potentials quenched from the melt and DFT then relaxed. One cell's values scatter about the glass's. Springs kept the hot anions from pairing. So fast a quench leaves more disorder than a real glass has, and the composition may really crystallise or unmix. VASP then calculated the cells in r²SCAN+rVV10 at one k-point, without spin. A cell counts as relaxed if no force is over 0.15 eV/Å. A learned potential proposes how the ions follow a strain or a field, and directions in which it slides are pinned. That can leave one cell's modulus a fifth too high. The moduli are Voigt's averages, an upper bound. Neighbours are counted within 1.32 times the cation's usual distance to its three nearest anions, and their means are over the cations. The mean bond length averages each kind of bond's median. The formation energy is from the elements' crystals and molecules, whose runs had their own cutoff and k-meshes, with no correction. The electrons' responses are plain r²SCAN's. The spectrum is of independent electrons on a finer mesh, with the empty bands raised by HSE06's shift. Tauc's line is fitted where α is 30,000 to 200,000 per cm, and no gap is given where it ends well below the cells' lowest transitions. The index is at 633 nm, from ε∞ in a finite field, with that spectrum's dispersion.", "check_against_measurements": {"summary": "Against measurements on dense films and bulk glasses of oxides and oxynitrides, this method's mean error, and its root-mean-square error in a change, were: density 1% low and 5% (45 cases); Young's modulus 18% low and 21% (29 cases); index 1% high and 3% (34 cases); dielectric constant κ 3% low and 37% (76 cases); Tauc gap 13% low and 23% (31 cases, and 1 with no value). Over amorphous materials of all sorts, they were 1% high and 2% for 50 bond lengths, and 1% high and 13% for 53 coordination numbers. No formation energy or thermal conductivity was compared.", "properties": {"density": {"bar": "met", "least_change_taken_as_resolved": "12%"}, "Young's modulus": {"bar": "missed, with an error in a change of 21% (23% among films), against a bar of 11% and 64% for predicting no change", "least_change_taken_as_resolved": "26%"}, "refractive index": {"bar": "missed, with an error in a change of 4.1% among films, against a bar of 3.5% and 19% for predicting no change", "least_change_taken_as_resolved": "7%"}, "dielectric constant κ": {"bar": "missed, with an error in a change of 37% (45% among films), against a bar of 15% and 90% for predicting no change", "least_change_taken_as_resolved": "57%"}, "Tauc gap": {"bar": "missed, with an error in a change of 23%, against a bar of 9% and 39% for predicting no change", "least_change_taken_as_resolved": "26%"}, "mean bond length": {"bar": "missed, with an error in a change of 2.7% among films, against a bar of 2% and 22% for predicting no change", "least_change_taken_as_resolved": "4%"}, "mean coordination number": {"bar": "missed, with an error in a change of 13% (15% among films), against a bar of 10% and 69% for predicting no change", "least_change_taken_as_resolved": "17%"}}}, "known_limit": "In the comparison with measurements, five of nine films with much La or Zr had a calculated κ of 1.6 to 1.8 times the measured one, though two of LaLuO₃ had a third too little. So a rise in κ that comes from adding either may not be real.", "atoms_in_the_cell": {"Al": 8, "La": 18, "O": 61, "Zr": 11}, "density_g_per_cm3": 5.365, "youngs_modulus_gpa": 96.267, "mean_coordination": 6.0, "mean_bond_length_angstrom": 2.26, "formation_energy_ev_per_atom": -3.625, "static_dielectric_constant": 19.655, "refractive_index": 2.0, "tauc_gap_ev": 5.34, "bulk_modulus_gpa": 101.821, "shear_modulus_gpa": 35.855, "electronic_dielectric_constant": 3.887, "hse06_gap_between_levels_at_gamma_ev": 5.044, "failures": [], "structure_from_the_learned_potential": {"cubic_cell_side_angstrom": 11.327, "positions_angstrom": {"Al": [[7.699, 4.933, 2.043], [9.989, 6.783, 0.963], [6.859, 4.616, 10.362], [1.153, 2.282, 1.706], [1.972, 2.216, 9.752], [9.417, 10.846, 1.366], [8.65, 5.819, 5.833], [2.346, 0.662, 7.383]], "La": [[7.272, 9.664, 3.589], [10.774, 4.483, 3.884], [0.06, 3.021, 7.271], [3.727, 6.57, 10.226], [3.818, 9.219, 5.366], [10.696, 0.096, 5.31], [5.682, 1.266, 5.512], [10.032, 3.261, 11.309], [2.53, 5.755, 6.524], [0.266, 8.174, 3.961], [4.511, 3.558, 1.394], [7.02, 8.314, 10.974], [6.06, 6.279, 7.516], [3.891, 10.588, 10.298], [8.039, 2.7, 7.769], [6.839, 1.192, 10.959], [10.352, 11.225, 9.16], [2.633, 2.539, 4.595]], "O": [[4.72, 1.083, 0.749], [10.727, 4.328, 9.241], [3.869, 0.108, 4.586], [1.115, 1.034, 8.717], [2.202, 3.482, 8.535], [6.077, 6.148, 10.479], [5.736, 8.402, 8.52], [8.911, 1.758, 9.809], [4.458, 6.957, 5.934], [6.119, 10.086, 5.945], [3.588, 1.507, 9.64], [1.297, 1.112, 6.048], [7.955, 4.801, 9.02], [9.949, 6.73, 5.087], [1.072, 4.102, 5.565], [10.192, 2.23, 4.664], [6.994, 5.833, 5.255], [10.929, 8.174, 1.585], [5.148, 10.085, 2.407], [6.039, 4.942, 2.544], [7.68, 4.041, 0.476], [9.43, 6.939, 10.588], [2.488, 7.209, 8.439], [10.719, 10.634, 0.218], [3.893, 4.572, 4.901], [6.539, 0.791, 7.871], [4.24, 5.109, 8.273], [1.924, 1.057, 2.654], [9.398, 4.396, 6.53], [2.151, 7.546, 0.695], [10.987, 7.341, 7.97], [7.477, 0.746, 4.052], [6.294, 10.479, 10.063], [9.915, 11.133, 3.024], [9.322, 9.373, 5.109], [3.707, 1.73, 6.905], [4.571, 2.149, 3.201], [10.803, 2.609, 2.086], [2.993, 4.829, 0.163], [2.723, 10.276, 0.961], [5.803, 3.236, 9.997], [2.011, 3.702, 2.396], [9.831, 1.175, 7.248], [2.836, 10.294, 7.615], [1.033, 6.184, 3.486], [8.637, 1.155, 1.15], [11.091, 9.898, 7.25], [3.702, 6.286, 2.485], [5.928, 3.324, 7.013], [8.568, 9.578, 8.214], [1.301, 9.477, 9.902], [2.487, 8.991, 3.335], [8.435, 6.855, 7.339], [1.117, 2.307, 11.265], [4.749, 8.431, 0.136], [8.069, 9.716, 1.29], [8.503, 6.47, 1.839], [1.678, 8.121, 5.963], [5.369, 7.94, 3.598], [11.098, 5.387, 1.081], [8.556, 3.811, 3.079]], "Zr": [[1.396, 8.73, 7.92], [1.819, 5.682, 1.647], [9.714, 5.951, 8.875], [0.996, 9.312, 0.512], [4.404, 3.083, 8.352], [9.627, 8.474, 6.831], [8.954, 1.798, 3.131], [6.655, 10.112, 7.917], [5.169, 5.935, 4.142], [3.848, 0.295, 2.474], [3.937, 8.343, 2.057]]}}, "structure_relaxed_by_dft": {"cubic_cell_side_angstrom": 11.327, "positions_angstrom": {"Al": [[7.678, 4.919, 1.971], [9.958, 6.778, 0.907], [6.826, 4.626, 10.357], [1.144, 2.225, 1.662], [1.981, 2.322, 9.735], [9.384, 10.794, 1.408], [8.703, 5.84, 5.726], [2.349, 0.661, 7.333]], "La": [[7.27, 9.638, 3.622], [10.867, 4.435, 3.766], [0.083, 3.056, 7.247], [3.715, 6.573, 10.229], [3.829, 9.226, 5.343], [10.627, 0.118, 5.368], [5.685, 1.268, 5.535], [9.992, 3.302, 0.048], [2.546, 5.786, 6.485], [0.223, 8.091, 3.993], [4.521, 3.544, 1.355], [6.993, 8.244, 10.997], [6.109, 6.261, 7.433], [3.809, 10.675, 10.34], [8.035, 2.733, 7.819], [6.825, 1.2, 10.937], [10.443, 0.032, 9.271], [2.637, 2.547, 4.57]], "O": [[4.716, 1.061, 0.758], [10.682, 4.276, 9.261], [3.849, 0.133, 4.613], [1.187, 1.094, 8.682], [2.201, 3.566, 8.49], [5.991, 6.084, 10.692], [5.931, 8.298, 8.589], [8.909, 1.801, 9.854], [4.483, 6.975, 5.882], [6.115, 10.08, 6.013], [3.607, 1.634, 9.683], [1.284, 1.082, 6.0], [7.868, 4.932, 8.993], [9.923, 6.435, 4.648], [1.106, 4.111, 5.556], [10.126, 2.252, 4.692], [7.021, 5.776, 5.204], [10.899, 8.142, 1.583], [5.143, 10.072, 2.507], [6.059, 4.818, 2.576], [7.623, 3.962, 0.44], [9.5, 6.902, 10.495], [2.488, 7.224, 8.433], [10.704, 10.614, 0.268], [3.911, 4.562, 4.911], [6.529, 0.829, 7.926], [4.289, 5.143, 8.262], [1.941, 1.036, 2.631], [9.447, 4.547, 6.707], [2.137, 7.523, 0.687], [10.991, 7.381, 7.937], [7.467, 0.744, 4.093], [6.153, 10.499, 10.064], [9.853, 11.074, 3.083], [9.361, 9.257, 5.242], [3.688, 1.755, 6.903], [4.572, 2.153, 3.191], [10.797, 2.465, 2.067], [2.967, 4.782, 0.14], [2.716, 10.261, 1.01], [5.848, 3.222, 9.917], [1.93, 3.675, 2.383], [9.828, 1.231, 7.292], [2.886, 10.314, 7.625], [1.171, 6.176, 3.508], [8.575, 1.083, 1.179], [11.121, 10.007, 7.374], [3.757, 6.238, 2.424], [5.954, 3.324, 6.973], [8.559, 9.754, 8.429], [1.326, 9.514, 9.935], [2.503, 8.94, 3.335], [8.48, 6.939, 7.177], [1.07, 2.285, 11.223], [4.716, 8.459, 0.13], [8.041, 9.654, 1.328], [8.378, 6.48, 1.623], [1.669, 8.181, 5.972], [5.446, 7.888, 3.543], [11.061, 5.375, 1.159], [8.639, 3.808, 2.921]], "Zr": [[1.422, 8.768, 7.932], [1.838, 5.68, 1.644], [9.716, 5.896, 8.753], [0.99, 9.295, 0.545], [4.412, 3.118, 8.325], [9.589, 8.656, 7.087], [8.931, 1.789, 3.129], [6.617, 10.143, 8.005], [5.197, 5.897, 4.107], [3.857, 0.292, 2.495], [3.956, 8.325, 2.06]]}}, "run_times": ["melt and quench on the learned potential PET-MAD-S 1.6 (with VASP's single points, to correct its pressure), 6 runs (98 to 101 atoms): 6,101 to 9,635 s each on 4 vCPUs (AMD EPYC).", "r²SCAN+rVV10 relaxation in VASP, 6 runs (98 to 101 atoms): 407 to 1,795 s each on 16 vCPUs (AMD EPYC, Intel Xeon).", "r²SCAN response to a field in VASP, 4 runs (98 to 101 atoms): 1,779 to 4,041 s each on 16 vCPUs (AMD EPYC, Intel Xeon).", "r²SCAN+rVV10 force constants in VASP, 4 runs (98 to 101 atoms): 794 to 1,598 s each on 16 vCPUs (AMD EPYC, Intel Xeon).", "r²SCAN+rVV10 elastic constants in VASP, 6 runs (98 to 101 atoms): 1,569 to 2,097 s each on 16 vCPUs (AMD EPYC, Intel Xeon).", "HSE06 levels in VASP, 4 runs (98 to 101 atoms): 339 to 646 s each on 16 vCPUs (AMD EPYC, Intel Xeon).", "r²SCAN optical spectrum in VASP, 4 runs (98 to 101 atoms): 1,279 to 1,705 s each on 16 vCPUs (AMD EPYC)."]}